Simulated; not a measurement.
{"formula": "GdCuO2", "space_group": "P6_3/mmc", "property": "relaxed structure and formation energy", "method": {"name": "r²SCAN", "program": "dft", "known_error": "On oxides and halides in our tests, it missed measured formation enthalpies by 0.07 eV per atom and volumes by 1% on average. Its competing phases and elements may have used one too. Put on one zero, their energies agreed within 0.13 meV per atom in nine of ten, but about one magnetic run in fifty ended in another state."}, "notes": ["A learned potential took the relaxation's first steps, and DFT finished it. No distortion of lower symmetry was looked for, except any that an order of spins or orbitals brings, so the crystal may be unstable against one.", "The hull is built from a list of measured and predicted phases of these elements, in the same method. Most of those were relaxed by a learned potential and then loosely by DFT, which in a few left the potential's cell as it was.", "In our tests the cohesive energies of 22 transition metals missed by 0.4 eV per atom on average, and a compound carries its elements' errors in proportion.", "The formation energy is relative to ferromagnetic hcp Gd, fcc Cu and O₂ molecules.", "r²SCAN binds monovalent Cu in oxides too weakly against divalent Cu and the metal, by about 0.1 eV for each Cu atom in our test against measurement. So it makes Cu₂O unstable against CuO and Cu, though the real one is stable.", "Its gap is called direct or indirect in the zone of the magnetic cell, which is 4 times as large as the crystal's primitive cell and folds its bands.", "The gap in r²SCAN is typically 20 to 30% too narrow, by our tests.", "r²SCAN can choose the wrong magnetic order, or give one to a crystal that really has none."], "values": {"formation_energy_eV_per_atom": -2.498, "energy_above_hull_meV_per_atom": 21, "cohesive_energy_eV_per_atom": 5.9, "band_gap_eV": 2.96, "gap_is_direct": false, "least_direct_gap_eV": 2.97, "density_g_per_cm3": 6.56, "volume_Å3_per_atom": 16.0, "magnetic_order": "antiferromagnetic", "kind_of_order_is_decided_in_this_method": true, "net_moment_μB_per_formula_unit": 0.0, "dimensions_of_bonding": 3, "is_polar": false, "nearest_neighbours_Å": {"Cu–O": 1.8, "Gd–O": 2.33}, "neighbours": {"Gd": "6 O at 2.33 Å [GdO₆ octahedron, angles 78 to 102°]", "Cu": "2 O at 1.80 Å (180° apart)", "O": "1 Cu at 1.80 Å and 3 Gd at 2.33 Å"}, "shortest_distances_of_other_pairs_Å": {"Gd–Cu": 3.52, "Gd–Gd": 3.61, "Cu–Cu": 3.61}, "lowest_mixture_of_other_formulas": [{"formula": "Gd2O3", "space_group": "Ia-3", "share_of_atoms": 0.625, "formation_energy_eV_per_atom": -3.722, "structure_is_from": "the Materials Project"}, {"formula": "CuO", "space_group": "C2/c", "share_of_atoms": 0.25, "formation_energy_eV_per_atom": -0.771, "structure_is_from": "the Materials Project"}, {"formula": "Cu", "share_of_atoms": 0.125}], "energy_above_that_mixture_meV_per_atom": 21}, "structure": {"cell": {"a": 3.612, "c": 11.329}, "sites": [["Gd", "2a", 0, 0, 0], ["Cu", "2c", "1/3", "2/3", 0.25], ["O", "4f", "1/3", "2/3", 0.0908]], "relaxed_in": "r²SCAN", "before_relaxation": {"source": "a calculated one from the Open Quantum Materials Database", "space_group": "P6_3/mmc", "cell": {"a": 3.577, "c": 11.387}, "sites": [["Gd", "2a", 0, 0, 0], ["Cu", "2c", "1/3", "2/3", 0.25], ["O", "4f", "1/3", "2/3", 0.0911]]}}, "notes_on_the_results": {"notes": ["Through its 6 O, Gd shares edges with 6 Gd. That count leaves out Cu.", "Another structure of this formula, one built by analogy in space group R-3m, lies 1 meV per atom above the crystal, which counts as a tie, and has nearly the same volume.", "The relaxed crystal is itself among the listed phases, one built by analogy."]}, "run_times": {"relaxation_and_ground_state": ["The learned potential PET-OMat, first guess at the structure, which DFT may not use (8 atoms): 7 s on 4 vCPUs (AMD EPYC).", "r²SCAN single point, 10 runs (spin-polarised): from 7 s (8 atoms, 98 k-points, light settings) to 24 s (16 atoms, 48 k-points, light settings) on 4 vCPUs (AMD EPYC), summing to 2.5 min.", "r²SCAN single point, 4 runs (spin-polarised): from 17 s (32 atoms, 24 k-points, light settings) to 56 s (32 atoms, 144 k-points) on 16 vCPUs (AMD EPYC), summing to 2.1 min.", "r²SCAN relaxation (8 atoms, 98 k-points, spin-polarised, 5 steps): 12 s on 4 vCPUs (AMD EPYC).", "r²SCAN single point with band energies, 3 runs (32 atoms, 144 k-points, spin-polarised): from 56 s (bands at 10 k-points) to 1.7 min (bands at 59 k-points) on 16 vCPUs (AMD EPYC), summing to 3.8 min.", "Together these used 1.8 vCPU-hours."]}}